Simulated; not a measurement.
{"formula": "Y(SH)2Cl", "space_group": "P2_1/m", "property": "refractive index and optical absorption", "method": {"name": "r²SCAN+rVV10 by independent particles, moved to HSE06's gap, without excitons, local fields, phonons or spin–orbit coupling", "program": "dft", "known_error": "In our tests on 54 crystals with direct gaps over 1.2 eV, it missed the refractive index measured below the gap by 3% on average, while Abbe numbers were about a quarter too high, and absorption near the edge was often only half the measured."}, "notes": ["Local fields would lower the index and the absorption most for light polarised perpendicular to its layers. In our tests on four layered semiconductors, that index less the one within the layers was 0.2 to 0.6 too high, so a large birefringence may be half the real one, and a small one many times too small or of the wrong sign.", "The onsets share the error of HSE06's gap. In our tests on 150 semiconductors to which it gave 1 to 4 eV, HSE06 missed the measured gap by 0.3 eV on average, and was up to about 1 eV too narrow in ionic ones.", "The remaining notes are on the crystal's structure and ground state.", "The gap in r²SCAN+rVV10 is typically 20 to 30% too narrow, by our tests."], "structure": {"cell": {"a": 7.347, "b": 3.87, "c": 7.928, "beta": 102.98}, "sites": [["Y", "2e", 0.1304, 0.25, 0.2734], ["H", "2e", 0.2758, 0.25, 0.8475], ["H", "2e", 0.6486, 0.25, 0.3737], ["S", "2e", 0.1151, 0.25, 0.902], ["S", "2e", 0.8294, 0.25, 0.4577], ["Cl", "2e", 0.6138, 0.25, 0.7694]], "relaxed_in": "r²SCAN+rVV10", "starting_structure": "a calculated one, made by putting other elements into a structure from the Materials Project or the Crystallography Open Database and relaxing it with the learned potential PET-OMat"}, "values": {"refractive_index_at_long_wavelengths": 2.04, "electronic_permittivity": 4.17, "refractive_index_at_589_nm": 2.1, "refractive_index_at_589_nm_by_polarisation": {"at 46° from a": 2.07, "at 33° from c": 2.11, "along b": 2.13}, "birefringence_at_long_wavelengths": 0.042, "birefringence_at_589_nm": 0.056, "abbe_number": 24, "onset_of_direct_absorption_at_1_per_μm_eV": 3.83, "onset_above_band_gap_eV": 0.57, "onset_of_direct_absorption_at_10_per_μm_eV": 5.06, "direct_absorption_at_589_nm_per_μm": 0, "efficiency_of_an_ideal_solar_cell_0.5_μm_thick_by_direct_absorption_percent": 0.4}, "ground_state": {"method": "r²SCAN+rVV10", "program": "dft", "energy_above_hull_meV_per_atom": 10, "magnetic_order": "none"}, "notes_on_the_results": {"notes": ["Every transition is moved up by 0.68 eV, which makes the least direct gap 3.26 eV, as in HSE06. That is also its band gap.", "The transition across r²SCAN+rVV10's least direct gap, at Γ, is forbidden or nearly so: its Kane energy 2|p|²/m is under 0.01 eV. The first transition at that point whose mean Kane energy is 1 eV or more lies 1.74 eV higher.", "Direct absorption that is under 1 per μm, but can still matter in a thick piece, begins at the least direct gap of 3.26 eV.", "Some polarisation reaches 1 per μm at 3.71 eV, and at 4.59 eV all of them do, a spread of 0.88 eV. The first polarisation lies along b and the last nearly perpendicular to the ab plane, 90° apart. In between, the strongest absorption falls back to 1.8 per μm, at 4.00 eV.", "Up to 10 eV, the mean ε₂, smoothed by 0.1 eV, has a peak of 6.9 at 6.4 eV."]}, "run_times": {"this_property": ["HSE06 single point with band energies (12 atoms, 48 k-points, bands at 2 k-points): 10 s on 16 vCPUs (AMD EPYC).", "r²SCAN+rVV10 single point with independent-particle optics (12 atoms, 80 k-points, 86 bands, k·p interpolation between the k-points): 52 s on 4 vCPUs (Intel Xeon).", "r²SCAN+rVV10 single point with independent-particle optics (12 atoms, 80 k-points, 1 k-point for the optics, 32 empty bands): 25 s on 4 vCPUs (Intel Xeon).", "Together these used 7.8 vCPU-minutes."]}}